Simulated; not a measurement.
{"formula": "Ag2MnSnS4", "space_group": "Pmn2_1", "property": "spontaneous polarisation and its reversal", "method": {"name": "r²SCAN, with a search for a non-polar structure from which the Berry phase could be followed, at 0 K", "program": "The DFT code, with our own scripts for that search", "known_error": "The error of these figures isn't known, since our tests against measurement counted no such run."}, "notes": ["The search went on to far references, which take a large shear, or a shift of over 1.2 Å for some atom or 0.56 Å as a root mean square.", "Of six far references that were found, DFT was given only the two that a learned potential, PET-OMat, chose after relaxing each itself. No value here is the potential's.", "References were sought only in the cell of the crystal's magnetic order. An antipolar order that needs a larger cell wasn't tried, and could lie far lower, even below the crystal.", "The values leave out spin–orbit coupling.", "The remaining notes are on the crystal's structure and ground state.", "r²SCAN can choose the wrong magnetic order, or give one to a crystal that really has none."], "caution": "The crystal's structure or ground state is in some doubt; see the notes after the results.", "structure": {"cell": {"a": 7.896, "b": 7.143, "c": 6.694}, "sites": [["Ag", "4b", 0.253, 0.1725, 0], ["Mn", "2a", 0, 0.6576, 0.0176], ["Sn", "2a", 0, 0.3362, 0.5139], ["S", "2a", 0, 0.3465, 0.1531], ["S", "2a", 0, 0.6459, 0.6568], ["S", "4b", 0.2495, 0.8321, 0.1222]], "relaxed_in": "r²SCAN", "starting_structure": "a calculated one from the Materials Project"}, "values": {"spontaneous_polarisation_μC_per_cm2": null, "switching_barrier_upper_bound_meV_per_atom": null, "polar_well_depth_upper_bound_meV_per_atom": null, "ideal_switching_field_upper_bound_MV_per_cm": null}, "ground_state": {"method": "r²SCAN", "program": "dft", "energy_above_hull_meV_per_atom": 5, "magnetic_order": "antiferromagnetic"}, "notes_on_the_results": {"notes": ["No polarisation or barrier is given. The reference is a non-polar structure halfway to the reversed crystal, but it came out with no gap, or one under 0.15 eV, which in a magnet may be a failing of the calculation. Each atom is taken straight to a nearby place of its kind in the reversed copy, so routes on which a group turns far, and most on which layers slide, aren't tried.", "Relaxed with its symmetry held, the reference has space group Pmmn, and came out 116 meV per atom above the crystal.", "With its own axes and origin (choice 2), it has a = 5.468 Å, b = 8.166 Å and c = 8.035 Å, with Ag at 4e (0.25, 0.5096, 0.1565), Mn at 2a (0.25, 0.25, 0.652), Sn at 2b (0.25, 0.75, 0.6707), S at 2a (0.25, 0.25, 0.3532), S at 2b (0.25, 0.75, 0.3719) and S at 4e (0.25, 0.0036, 0.8318).", "This reference did relax, but we give no depth for the polar well where a calculation on its route failed or is in doubt.", "A far one, in space group Pmna, lies 105 meV per atom above the crystal. It gives no polarisation, since it came out with no gap, or one under 0.15 eV, which in a magnet may be a failing of the calculation.", "The remaining notes are on the crystal's structure and ground state.", "The crystal lies 5 meV per atom above another structure of this formula, one built by analogy with a form of Ag₂ZnSnS₄, in space group I-4.", "Without a U, the gap in r²SCAN of a compound with moments on an open d shell can be several times too narrow."]}, "run_times": {"this_property": ["r²SCAN relaxation, 7 runs (32 atoms, spin-polarised): from 42 s (36 k-points, 7 steps) to 87 s (16 k-points, 13 steps) on 16 vCPUs (AMD EPYC), summing to 7.5 min.", "r²SCAN single point, 3 runs (32 atoms, spin-polarised): from 31 s (60 k-points) to 74 s (128 k-points) on 16 vCPUs (AMD EPYC), summing to 2.6 min.", "r²SCAN single point with band energies, 2 runs (32 atoms, 60 k-points, spin-polarised): 56 s (bands at 20 k-points) and 2.0 min (bands at 93 k-points) on 16 vCPUs.", "The learned potential PET-OMat, screening of polarisation-switching paths (32 atoms, 6 paths): 32 s on 4 vCPUs (Intel Xeon).", "Together these used 3.5 vCPU-hours."]}}